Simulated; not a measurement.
{"formula": "VPt8Ga2", "space_group": "C2/m", "property": "plasma frequency and Fermi velocity", "method": {"name": "r²SCAN", "program": "The DFT code and BoltzTraP2 26.3.1", "known_error": "In our tests on 28 metals, its plasma frequencies missed the measured ones by 13% in the median and were mostly too high, most of all in the magnets Fe and FeSn, at 1.7 and 2.6 times the measured."}, "notes": ["These are the figures of the magnetic order that is given, and can change much with that order.", "The remaining notes are on the crystal's structure and ground state.", "r²SCAN can give a metal moments that are too large, or that the real one lacks, and can choose the wrong order."], "caution": "Some of these results are doubtful; see the notes after them.", "structure": {"cell": {"a": 13.951, "b": 3.99, "c": 6.265, "beta": 109.43}, "sites": [["V", "2a", 0, 0, 0], ["Pt", "4i", 0.102, 0, 0.4567], ["Pt", "4i", 0.1782, 0, 0.9331], ["Pt", "4i", 0.3585, 0, 0.8032], ["Pt", "4i", 0.4569, 0, 0.2704], ["Ga", "4i", 0.2835, 0, 0.3503]], "relaxed_in": "r²SCAN", "starting_structure": "a calculated one from the Alexandria database"}, "values": {"plasma_frequency_eV": null, "rms_fermi_velocity_1e5_m_per_s": null, "resistivity_times_mean_free_path_1e-16_ohm_m2": null}, "ground_state": {"method": "r²SCAN", "program": "dft", "energy_above_hull_meV_per_atom": 90, "magnetic_order": "antiferromagnetic"}, "notes_on_the_results": {"notes": ["The sums over the Fermi surface are at 300 K, without spin–orbit coupling. The plasma frequency is Drude's, unscreened. All electrons are taken to have one mean free path λ, which isn't calculated. Correlations that make electrons heavier are left out. The figures below failed a check, so they are only a guide, and aren't given as values.", "The plasma frequency is 2.58 eV along c, 2.50 along b and 2.12 normal to the bc plane, with a root mean square of 2.41. The root-mean-square velocity is 2.02 × 10⁵ m/s. On their own k-mesh, these sums have 0.81 states per eV and atom at the Fermi level.", "The resistivity times λ is 17.1 × 10⁻¹⁶ Ω m² at 4° from c, 17.7 along b and 25.5 at 4° from the normal to the bc plane, with a harmonic mean of 19.4.", "These figures fail our check of the slopes at some points, where the interpolated ones are about 8% too shallow."]}, "run_times": {"this_property": ["r²SCAN single point with band energies, 92 runs (22 atoms, 7×7×7 k-mesh, spin-polarised): from 2.0 min (bands at 128 k-points) to 7.2 min (bands at 320 k-points) on 16 vCPUs, summing to 5.6 h.", "BoltzTraP2, band interpolation and Boltzmann transport, 4 runs (22 atoms, 22 bands): from 4 s (128 irreducible k-points) to 38 s (2,756 irreducible k-points) on 4 vCPUs (Intel Xeon), summing to 54 s.", "BoltzTraP2, band interpolation and Boltzmann transport, 2 runs (22 atoms, 22 bands): 2.2 min (7,453 irreducible k-points) and 13 min (15,752 irreducible k-points) on 32 vCPUs (Intel Xeon).", "Together these used 98 vCPU-hours."]}}